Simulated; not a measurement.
{"step": "IrF6* + B* → IrF5* + BF*", "covered_by": "B*, 4 in the cell, or 3.7 a nm²", "face": "Ir(211)", "about": "Part of a network of reactions for the thermal atomic layer deposition of Ir on itself. The slab was cut from the crystal at rev-vdW-DF2's lattice (a = 3.859 Å), and is 8.5 Å thick, with its lowest 50% of atoms held. It has (111) terraces three atoms wide, between (100) steps. In rev-vdW-DF2's tests of this slab with Cl, CO and an adatom, a finer k-mesh than the energies' moved an energy of adsorption by up to 0.008 eV (0.4%), a wider cell (where the site was the same) by 0.009 eV (0.5%), and more held layers by 0.02 eV (1.2%), where the percentages are of those energies' mean size.", "method": "Plane-wave PAW DFT in our DFT code. rev-vdW-DF2 made the structures and vibrations, from starts that learned potentials proposed, and r²SCAN+rVV10, optB88-vdW and RPBE are single points on those structures. optB88-vdW is close kin to rev-vdW-DF2, so their agreement shows little. RPBE has no dispersion, so it binds large fragments too weakly, to the slab and to each other. A star marks what is adsorbed. Energies are electronic, with no zero-point energy unless they say so. PET-MAD ran with D3 dispersion. The slab is Ir72, with its lowest 36 atoms held, in a cell of 1.09 nm² by 25 Å, with a dipole correction. Its k-mesh is 2×2 shifted for structures and 3×3 shifted for energies, which are extrapolated from a Gaussian smearing of 0.2 eV. Each energy had a search for lower electronic states. rev-vdW-DF2's also tested for a magnet, and the other methods have spin only where it found one. In a bond or a structure the slab's atoms are marked (s) and the layer's (l), and z is from the slab's highest atom under the layer alone. Atoms count as bonded within 1.22 times the sum of their covalent radii plus 0.1 Å, and hollows of different stacking aren't told apart. Wavenumbers are with the slab held still, so by the reduced mass the stretch of a bond to one of its atoms is too low, by up to about half where that atom is much the lighter. The layer is held still too, so the stretch of a heavy atom's bond to one of its light atoms can be several times too low. The layer serves as the surface. Its atoms stay near their places in the lowest arrangement found in which all touch the slab, and none of the slab's moves by over about 1.8 Å. Each energy is taken against that layer alone. Whatever the equation names is added to the whole layer. Whether such a layer would form, or last at a process's temperature, isn't tested here. Each reactant and product is at its lowest found, in a cell of its own with the whole layer.", "the_layer_alone_in_rev-vdW-DF2": {"copies_by_their_bonds": {"B to 4 Ir": 4}}, "search": "The learned potential PET-MAD began 18 scans and 40 guesses with the bonds half made, and refined the lowest. DFT tried 2 of its lowest paths, and a lower one may exist. Moves between sites are taken to be faster than the step.", "known_errors": ["Against 15 barriers of small molecules on Ru, Rh, Ir and NiAl, derived from measurements (three are those of functionals that match molecular beams, one of them RPBE), the mean absolute error was 0.41 eV (46% of the mean size) in rev-vdW-DF2, 0.50 (55%) in r²SCAN+rVV10, 0.35 (39%) in optB88-vdW and 0.16 (18%) in RPBE. On average rev-vdW-DF2 put the 7 from the gas 0.56 eV (77%) too low, the 5 splittings on the surface 0.29 eV (31%) too low and the 3 recombinations 0.28 eV (22%) too high. In rev-vdW-DF2, 29 differences between them of over 0.2 eV (0.87 on average) were 58% off, and 86% had the right sign. So rev-vdW-DF2 missed our pass mark (0.2 eV and 25%, with differences under 50% off and 85% right in sign). RPBE met it. Trends between faces are barely tested. No measured case had a halogen, a precursor or a large ligand, or was on Mo or a silicide.", "In all 26 whole reactions that were checked against tabulated enthalpies (of metal halides, carbonyls and RuO₄), all four methods put the way from the gaseous precursor to the film too far uphill, by a mean 1.6 to 1.9 eV a molecule (47% to 57% of the mean size). Their spread doesn't show this error, and how it's shared among the steps is unknown.", "That check is of clean faces. Among spectators only two values were checked, water's binding among O on Ru and CO's barrier to burning among O on Rh (with 0.44 of a layer, against the measured 0.5), and the mean absolute error was 0.18 eV (20% of the mean size) in rev-vdW-DF2, 0.33 (37%) in r²SCAN+rVV10, 0.18 (21%) in optB88-vdW and 0.27 (30%) in RPBE. These are too few for a pass.", "A lower arrangement may exist. A fragment that is no step's reactant has seldom had such a start.", "Of 161 random states and tops on covered faces, a search twice as long from another seed found one lower by over 0.1 eV for 29 (18%), by 1.12 eV at most, and only a higher one for 25. It found one for 1 of the 2 that had none.", "In 14 random cases with no spin in the narrower cells, VASP's r²SCAN+rVV10 gave the saddles' heights over their two ends within 0.008 eV of this program's on average (1.0% of their mean size), and 0.04 eV at worst."], "outcome": "The top is a saddle that was converged on DFT's forces, with a negative curvature along its mode. DFT relaxations from its two sides gave the structures before and after it. Those could stop at 0.05 eV/Å, so either may be a shelf and no true minimum.", "top_above_the_reactants_eV": {"covered": {"rev-vdW-DF2": 0.66, "r²SCAN+rVV10": 0.78, "optB88-vdW": 0.54, "RPBE": 0.65, "range": "0.24 eV, 37% of their mean size (0.24 eV without RPBE)"}}, "rise_of_the_top_from_the_clean_face_eV": {"r²SCAN+rVV10": -0.22, "optB88-vdW": -0.62, "RPBE": -0.44, "signs": "agree"}, "rates": {"about": "By transition-state theory, at kT/h over the highest in free energy of the top and the two sides, with no tunnelling, diffusion or count of equivalent paths. Where two fragments meet, a constant is per site, and is to be multiplied by both coverages. The adsorbate's atoms vibrate harmonically on a rigid slab, with imaginary modes and those under 50 cm⁻¹ raised to that, which understates the entropy of what is loosely bound. They leave out the layer's own vibrations and the entropy of its arrangements. The products apart have no energy here, so no rise to them is counted.", "°C": [200, 300, 400], "forward": {"rev-vdW-DF2_zero_point_change_to_the_top_eV": -0.02, "rev-vdW-DF2_prefactor_over_the_top_at_300_°C_per_s": "3.7e+12", "log10_rate_constant_per_s": {"rev-vdW-DF2": [5.7, 6.9, 7.8], "r²SCAN+rVV10": [4.4, 5.8, 6.8], "optB88-vdW": [7.0, 8.0, 8.7], "RPBE": [5.8, 7.0, 7.8], "range": [2.6, 2.2, 1.9], "range_without_RPBE": [2.6, 2.2, 1.9]}}}, "in_rev-vdW-DF2": {"apart": {"IrF6*": "Ir to 1 Ir; F to 1 Ir; F to 1 B (×2)", "B*": "B to 4 Ir"}, "along_the_path": {"before": {"eV_against_the_top_on_the_structures_mesh": 0.0, "parting_Ir1–F2_Å": 2.08, "forming_F2–B8_Å": 2.51, "bonded": "Ir to 1 Ir; F to 1 Ir; F to 1 B (×2); B to 3 Ir"}, "top": {"eV_against_the_top_on_the_structures_mesh": 0.0, "parting_Ir1–F2_Å": 2.08, "forming_F2–B8_Å": 2.35, "bonded": "Ir to 1 Ir; F to 1 Ir; F to 1 B (×2); B to 3 Ir"}, "after": {"eV_against_the_top_on_the_structures_mesh": -2.75, "parting_Ir1–F2_Å": 3.57, "forming_F2–B8_Å": 1.31, "bonded": "Ir to 1 Ir; F to 1 B (×2); B to 3 Ir"}}, "at_the_top": {"bonds_to_the_slab_Å": {"Ir1–Ir(s)": [2.83], "F2–Ir(s)": [2.24], "F3–B(l)": [1.4], "F5–B(l)": [1.4], "B8–Ir(s)": [1.97, 1.98, 2.16]}, "own_bonds_Å": {"Ir1–F2": 2.08, "Ir1–F3": 2.25, "Ir1–F4": 1.88, "Ir1–F5": 2.21, "Ir1–F6": 1.89, "Ir1–F7": 1.89}, "bader_charge_e": -1.37, "bader_charges_e": {"Ir1": 1.78, "F2": -0.57, "F3": -0.8, "F4": -0.48, "F5": -0.79, "F6": -0.5, "F7": -0.51, "B8": 0.5}, "work_function_eV": {"the_layer_alone": 5.62, "with_it": 7.03}, "wavenumbers_cm-1": "29i 31 63 84 114 137 148 199 205 222 229 244 283 289 321 347 402 547 599 607 614 624 630 638", "structure_Å": "Ir1 0.00 0.00 2.69; F2 -1.13 -1.69 2.24; F3 -0.65 1.81 1.51; F4 0.80 -1.29 3.80; F5 1.88 -0.21 1.54; F6 -1.56 0.38 3.68; F7 1.03 1.44 3.34; B8 -2.87 -0.89 0.88; Ir(s) -0.84 -0.94 0.15; B(l) -0.96 1.35 0.23; B(l) 1.42 -0.60 0.27; Ir(s) -3.42 -1.85 -0.75; Ir(s) -3.12 0.87 0.01"}}, "notes": ["The equation's B* is a further atom on the whole layer, which is often bound more weakly than the layer's own, and its coverage isn't the layer's. Handing the same piece to the layer's own atoms is another step, the plain splitting.", "The two faces' tops are bound in unlike ways, so their difference includes a change of path."], "run_times": ["a search for a fragment's layers with the learned potential PET-MAD (98 atoms): 4,020 s on 16 vCPUs (AMD EPYC).", "anneals by molecular dynamics, and relaxations with a learned potential, and not DFT (76 atoms): 84 s on one shared H100.", "relaxations with a learned potential, and not DFT (76 atoms): 1 s on one shared H100.", "rev-vdW-DF2 relaxation of a slab in our DFT code, 5 runs (76 atoms): 68 to 120 s each on 16 vCPUs (AMD EPYC).", "rev-vdW-DF2 single point on a slab in our DFT code, with a search for lower electronic states, 3 runs (76 to 84 atoms): 69 to 553 s each on 16 vCPUs (AMD EPYC, Intel Xeon).", "a search for a fragment's poses with the learned potential PET-MAD (83 atoms): 1,394 s on 16 vCPUs (Intel Xeon).", "a search for a step's saddles with the learned potential PET-MAD (84 atoms): 3,075 s on 16 vCPUs (Intel Xeon).", "rev-vdW-DF2 search for a saddle and its ends in our DFT code, with the learned potential PET-MAD choosing the steps (84 atoms): 2,004 s on 16 vCPUs (AMD EPYC).", "r²SCAN+rVV10 single point on a slab in our DFT code, with a search for lower electronic states, 2 runs (76 to 84 atoms): 221 to 277 s each on 16 vCPUs (AMD EPYC).", "optB88-vdW single point on a slab in our DFT code, with a search for lower electronic states, 2 runs (76 to 84 atoms): 84 to 94 s each on 16 vCPUs (AMD EPYC).", "RPBE single point on a slab in our DFT code, with a search for lower electronic states, 2 runs (76 to 84 atoms): 69 to 86 s each on 16 vCPUs (AMD EPYC).", "rev-vdW-DF2 force constants of an adsorbate by finite differences in our DFT code, 2 runs (84 atoms): 980 to 2,614 s each on 16 vCPUs (Intel Xeon)."]}